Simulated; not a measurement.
{"formula": "SnGe2Se3", "space_group": "P2_1/m", "property": "spin–orbit splittings at the band edges", "method": {"name": "r²SCAN with spin–orbit coupling", "program": "dft", "known_error": "In our tests on 11 semiconductors with no atom heavier than tellurium, r²SCAN's split-off energies were typically 5% under the measured ones (in Carrier and Wei, arXiv:cond-mat/0403409), while its gaps are usually too narrow, and its spin splittings have had only one test against measurement (Sakano et al., arXiv:1205.3005)."}, "notes": ["The bands, and so the gap, were made self-consistent with spin–orbit coupling, with no atom moved.", "The crystal has an inversion, which with time reversal keeps every level twofold, so no band's spins are split.", "Coordinates of k are in the reciprocal axes of the conventional cell."], "caution": "The crystal's structure or ground state is in some doubt; see the notes after the results.", "values": {"r²SCAN_gap_without_the_coupling_eV": 0.27, "r²SCAN_gap_with_the_coupling_eV": 0.25, "valence_top_at": "near k = (0.31, 0, 0.42)", "conduction_bottom_at": "zone-boundary point k = (0, 0, 0.5)", "valence_spin_splitting_meV": 0, "valence_spin_splitting_coefficient_α_eV_Å": 0, "conduction_spin_splitting_meV": 0, "conduction_spin_splitting_coefficient_α_eV_Å": 0}, "structure": {"cell": {"a": 6, "b": 3.886, "c": 13.131, "beta": 96.93}, "sites": [["Sn", "2e", 0.015, 0.25, 0.2469], ["Ge", "2e", 0.5082, 0.25, 0.9146], ["Ge", "2e", 0.8414, 0.25, 0.5768], ["Se", "2e", 0.0838, 0.25, 0.8946], ["Se", "2e", 0.2548, 0.25, 0.5499], ["Se", "2e", 0.4578, 0.25, 0.2115]], "relaxed_in": "r²SCAN+rVV10", "starting_structure": "a calculated one from the Alexandria database"}, "ground_state": {"method": "r²SCAN+rVV10", "program": "dft", "energy_above_hull_meV_per_atom": 43, "magnetic_order": "none"}, "notes_on_the_results": {"notes": ["Without the coupling, neither edge is a threefold level that lies clear of the other bands, so no split-off energy is given.", "The remaining notes are on the crystal's structure and ground state.", "In r²SCAN+rVV10, a gap as narrow as this crystal's is often half the real one, or less."]}, "run_times": {"this_property": ["r²SCAN single point, 2 runs (12 atoms): 9 s (36 k-points) and 25 s (140 k-points) on 4 vCPUs (AMD EPYC).", "r²SCAN single point with band energies (12 atoms, 80 k-points, bands at 146 k-points): 15 s on 16 vCPUs (AMD EPYC).", "r²SCAN single point with band energies, 2 runs (12 atoms, 80 k-points): 16 s (bands at 5 k-points) and 23 s (bands at 25 k-points) on 4 vCPUs (AMD EPYC).", "r²SCAN+SOC single point with band energies (12 atoms, 48 k-points, with a search for the band edges over many further k-points): 20 s on 16 vCPUs (AMD EPYC).", "Together these used 14 vCPU-minutes."]}}